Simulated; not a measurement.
{"formula": "MnCr3Te8", "space_group": "R-3m", "property": "one free layer's structure and bands, and the energy to peel it off the crystal", "method": {"name": "r²SCAN+rVV10", "program": "dft", "known_error": "Layers with moments or a Hubbard U are all but untested against measurement, and in our tests of r²SCAN+rVV10 on others its exfoliation energies lay within the wide scatter of measurements for three crystals and 35% under the one measurement for a fourth, and of gapless layers only graphene has been compared, whose work function it put 0.3 eV too low."}, "notes": ["Energies are for each Å² that the layer has in the crystal.", "The layer's values leave out spin–orbit coupling.", "The free layer keeps the order of spins that it has within the crystal, and no other was tried.", "r²SCAN can give a metal moments that the real one lacks, so the layer's may be false, and so may the bands that it has with them.", "The shortest contact between the crystal's layers is Te–Te.", "The layer was relaxed with about 14 Å of vacuum between its images, keeping its symmetry, and wasn't tested for distortions or unstable vibrations. Its cell is converged to about 0.3% by its stress, with any steps made between relaxations in fixed cells.", "The space group and the ground state are the bulk crystal's, as are the sizes of the errors in the later notes, though their warnings about the method hold for the layer too.", "The remaining notes are on the crystal's structure and ground state.", "r²SCAN+rVV10 can give a metal moments that are too large, or that the real one lacks, and can choose the wrong order."], "caution": "Some of these results are doubtful; see the notes after them.", "structure": {"free_layer": {"layer_group_in_its_standard_setting": "p-3m1", "cell": {"a": 7.413, "b": 7.413, "gamma": 120.0}, "columns": ["element", "x", "y", "height_Å", "moment_within_its_sphere_μB"], "atoms": [["Mn", 0.0, 0.0, 0.0, 3.41], ["Cr", 0.0, 0.5, 0.0, 2.95], ["Cr", 0.5, 0.0, 0.0, 2.95], ["Cr", 0.5, 0.5, 0.0, 2.95], ["Te", 0.3333, 0.6667, -1.661, -0.18], ["Te", 0.3312, 0.1656, -1.641, -0.18], ["Te", 0.8344, 0.1656, -1.641, -0.18], ["Te", 0.8344, 0.6688, -1.641, -0.18], ["Te", 0.1656, 0.3312, 1.641, -0.18], ["Te", 0.1656, 0.8344, 1.641, -0.18], ["Te", 0.6688, 0.8344, 1.641, -0.18], ["Te", 0.6667, 0.3333, 1.661, -0.18]], "relaxed_in": "r²SCAN+rVV10"}, "bulk_crystal": {"cell": {"a": 7.603, "c": 19.224}, "sites": [["Mn", "3a", 0, 0, 0], ["Cr", "9e", 0.5, 0, 0], ["Te", "6c", 0, 0, 0.2514], ["Te", "18h", 0.1663, 0.8337, 0.0814]], "relaxed_in": "r²SCAN+rVV10", "starting_structure": "a calculated one from the Alexandria database"}}, "values": {"exfoliation_energy_meV_per_Å2": 23.2, "exfoliation_energy_meV_per_atom": 97, "exfoliation_energy_from_a_better_stacking_meV_per_Å2": 26.6, "layer_band_gap_eV": 0.0, "layer_states_at_fermi_level_per_eV_per_atom": 0.31, "layer_work_function_eV": 5.42, "layer_magnetic_order": "ferromagnetic", "layer_net_moment_μB_per_formula_unit": 10.57, "layer_thickness_between_outermost_nuclei_Å": 3.32, "layer_strain_when_freed_percent": {"least": -2.6, "greatest": -2.4}, "layer_spacing_in_the_crystal_Å": 6.41, "shortest_contact_between_layers_Å": 3.93}, "ground_state": {"method": "r²SCAN+rVV10", "program": "dft", "energy_above_hull_meV_per_atom": 20, "magnetic_order": "ferromagnetic"}, "notes_on_the_results": {"notes": ["By an estimate from runs of rigid layers, the crystal would gain 3.4 meV/Å² by sliding its layers to another stacking.", "The remaining notes are on the crystal's structure and ground state.", "The crystal's relaxation began in space group C2/m with 12 atoms in the primitive cell, and ended within 0.03 Å of the higher symmetry of space group R-3m."]}, "run_times": {"this_property": ["r²SCAN+rVV10 single point, 10 runs (12 atoms, spin-polarised): from 16 s (64 k-points, cell with vacuum) to 1.9 min (704 k-points) on 16 vCPUs, summing to 13 min.", "r²SCAN+rVV10 relaxation in a fixed cell, 4 runs (12 atoms, 64 k-points, spin-polarised, cell with vacuum): from 17 s (4 steps) to 24 s (5 steps) on 16 vCPUs (AMD EPYC), summing to 82 s.", "r²SCAN+rVV10 single point with band energies (12 atoms, 64 k-points, bands at 51 k-points, spin-polarised, cell with vacuum): 43 s on 16 vCPUs (AMD EPYC).", "Together these used 4.1 vCPU-hours."]}}